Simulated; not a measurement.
{"formula": "CaCl2", "space_group": "P4_2/mnm", "property": "Seebeck coefficient against doping and temperature", "of": {"carriers": "holes"}, "method": {"name": "Boltzmann equation at a constant relaxation time, on r²SCAN's bands with spin–orbit coupling and without rVV10", "program": "The DFT code and BoltzTraP2 26.3.1", "known_error": "In our only tests with gaps over 1 eV in r²SCAN, on three oxides and TiCoSb, whose gaps reach 2.2 eV, it fell short of all 14 measured coefficients, typically by a third."}, "notes": ["BoltzTraP2 interpolated the bands from 79 k-points that symmetry leaves distinct, and misses further points near the edges by about 1 meV.", "Each mass is that of one parabolic band with as many holes and the same conductivity or Seebeck coefficient.", "The values without an axis are for grains of all orientations side by side.", "While one sign of carrier conducts, the coefficient depends on how the relaxation time changes with energy, and not on its length. The second set of values has scattering in proportion to the density of states, which in doped crystals missed measurements by more, nearly always falling short, and sometimes had the wrong sign.", "Doping only moves the Fermi level in the static crystal's bands, which is crude at 10²¹ per cm³. Phonon drag and polarons are left out, and whether the crystal can be so doped or so heated isn't calculated.", "The remaining notes are on the crystal's structure and ground state.", "A measured crystal that otherwise matches it is reported with a distortion to a lower symmetry, which the calculated one lacks.", "A real form can lie above another if it is made at high pressure or temperature. DFT can also misrank two forms, as r²SCAN puts rutile above anatase, and hcp Co above bcc.", "The gap of a halide in r²SCAN+rVV10 is typically 25 to 35% too narrow, by our tests."], "caution": "Some of these results are doubtful; see the notes after them.", "structure": {"cell": {"a": 6.365, "c": 4.147}, "sites": [["Ca", "2a", 0, 0, 0], ["Cl", "4f", 0.3026, 0.3026, 0]], "relaxed_in": "r²SCAN+rVV10", "starting_structure": "a calculated one from the Materials Project"}, "values": {"net_doping_per_cm3": [1e+18, 1e+19, 1e+20, 1e+21], "seebeck_coefficient_microvolt_per_K": {"300 K": [591, 393, 204, 70], "600 K": [693, 495, 301, 139], "900 K": [765, 567, 371, 194]}, "seebeck_coefficient_with_scattering_by_density_of_states_microvolt_per_K": {"300 K": [535, 338, 154, 26], "600 K": [623, 425, 231, 63], "900 K": [680, 482, 286, 104]}, "seebeck_coefficient_by_axis_microvolt_per_K": {"a": {"300 K": [590, 393, 203, 70], "600 K": [692, 494, 300, 137], "900 K": [763, 565, 369, 192]}, "c": {"300 K": [592, 394, 205, 69], "600 K": [695, 497, 303, 142], "900 K": [770, 572, 376, 200]}}, "conductivity_over_relaxation_time_1e18_per_ohm_m_s": {"300 K": [0.012, 0.12, 1.2, 10], "600 K": [0.011, 0.11, 1.1, 9.3], "900 K": [0.009, 0.09, 0.89, 8.0]}, "conductivity_over_relaxation_time_by_axis_1e18_per_ohm_m_s": {"a": {"300 K": [0.013, 0.13, 1.3, 11], "600 K": [0.011, 0.11, 1.1, 9.7], "900 K": [0.0094, 0.094, 0.93, 8.3]}, "c": {"300 K": [0.011, 0.11, 1.1, 9.1], "600 K": [0.0097, 0.097, 0.96, 8.4], "900 K": [0.0082, 0.082, 0.81, 7.4]}}, "fermi_level_below_the_valence_band_top_eV": {"300 K": [-0.11, -0.05, 0.02, 0.15], "600 K": [-0.29, -0.17, -0.04, 0.12], "900 K": [-0.49, -0.31, -0.13, 0.07]}, "conductivity_mass_in_electron_masses": {"300 K": [2.3, 2.3, 2.3, 2.8], "600 K": [2.6, 2.6, 2.6, 3.0], "900 K": [3.1, 3.1, 3.2, 3.5]}, "seebeck_mass_in_electron_masses": {"300 K": [2.1, 2.1, 2.1, 2.4], "600 K": [2.3, 2.3, 2.4, 2.7], "900 K": [2.7, 2.7, 2.8, 3.0]}, "highest_power_factor_over_relaxation_time_1e10_W_per_m_K2_s": {"300 K": 5.6, "600 K": 18, "900 K": 30}, "doping_at_that_power_factor_per_cm3": {"300 K": 3e+20, "600 K": 1e+21, "900 K": 1e+21}, "seebeck_coefficient_at_that_power_factor_microvolt_per_K": {"300 K": 138, "600 K": 139, "900 K": 194}, "gap_of_these_bands_eV": 5.92}, "ground_state": {"method": "r²SCAN+rVV10", "program": "dft", "energy_above_hull_meV_per_atom": 13, "magnetic_order": "none"}, "notes_on_the_results": {"notes": ["The bands have a gap of 5.92 eV, against a gap of 5.92 eV without spin–orbit coupling.", "Within 0.3 eV of their top, the valence bands have maxima at Γ (one valley), at Γ (one valley, 0.23 eV lower) and at Γ (one valley, 0.30 eV lower).", "The highest power factor is sought among the dopings of 10¹⁷ to 10²¹ per cm³ that give the coefficient the carriers' own sign, and leave the Fermi level within 0.5 eV of the gap. At 600 and 900 K it is still rising at one of those limits.", "The remaining notes are on the crystal's structure and ground state.", "The crystal lies 13 meV per atom above another structure of this formula, one built by analogy in space group Pbca."]}, "run_times": {"this_property": ["r²SCAN single point, 2 runs (6 atoms): 6 s (54 k-points) and 7 s (216 k-points) on 4 vCPUs (AMD EPYC).", "r²SCAN single point with band energies, 2 runs (6 atoms, 54 k-points): 5 s (bands at 10 k-points) and 10 s (bands at 60 k-points) on 4 vCPUs (AMD EPYC).", "r²SCAN+SOC single point with band energies, 2 runs (6 atoms, 54 k-points): 15 s (bands at 36 k-points) and 19 s (bands at 55 k-points) on 16 vCPUs (Intel Xeon).", "r²SCAN+SOC single point with band energies (6 atoms, 54 k-points, bands at 16 k-points): 12 s on 4 vCPUs (Intel Xeon).", "BoltzTraP2, band interpolation and Boltzmann transport (6 atoms, 14 bands, 79 irreducible k-points): 5 s on 4 vCPUs (AMD EPYC).", "BoltzTraP2, band interpolation and search for valleys (6 atoms, 14 bands, 79 irreducible k-points): 2 s on 4 vCPUs (AMD EPYC).", "Together these used 12 vCPU-minutes."]}}